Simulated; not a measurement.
{"formula": "LaBTeO5", "space_group": "Pbca", "property": "orbital make-up of the electronic states", "method": {"name": "r²SCAN, with Löwdin's projections of the states", "program": "our DFT code", "known_error": "In our tests on 61 crystals, our DFT code and VASP agreed within 0.05 eV on a centre and 1 point on a share nine times in ten, but another choice of orbitals often changes a share by 10 to 60% of itself, and typically moves a centre by 0.1 eV, or by 0.3 for an early metal's d and 0.7 for a metal's p."}, "notes": ["Our DFT code projects the states on free atoms' orbitals, made orthogonal by Löwdin's method, and our own script averages over energy, so counts and shares are approximate.", "A shell's centre is the mean energy of the middle 80% of its filled states, over all its element's atoms, and its marks are the means around their 10% and 90% points. Its count includes its share of the bonds, so a formally empty shell has one too.", "What a shell has below the lowest energy that is counted, as in the 2s bands of N, O and F, is left out, so its count can be short.", "Energies are from the valence-band top, and states are counted down to −12 eV, or −17 for Te 5s. A shell may have gaps between its marks, so its centre is a mean and needn't be a level. Weight in a distant band can pull a mark far out, and the centre too.", "The shares of the highest filled and the lowest empty state are means over any states that are degenerate with them. Those within 0.3 eV can differ, since a flatter band nearby can outweigh that state.", "The rest of the states lies in shells that aren't named, such as most elements' outer s, or in no orbital, as between the atoms. Most metals' empty p shells aren't projected on, so their neighbours' counts and shares take in part of that weight.", "The d shell of La is wide enough to take in part of the neighbours' states, so its weight in the filled states can be too high.", "The f shell of La is empty in the free atom, so its count is mixed in from other states, and its weight in the filled states depends much on the projection.", "r²SCAN puts the empty f levels of La too low, so their share of the lowest empty states can be too high.", "These states are calculated without spin–orbit coupling, which would split Te 5p.", "The remaining notes are on the crystal's structure and ground state.", "The gap in r²SCAN is typically 20 to 30% too narrow, by our tests."], "structure": {"cell": {"a": 6.984, "b": 11.632, "c": 10.807}, "sites": [["La", "8c", 0.0294, 0.1769, 0.0102], ["B", "8c", 0.2363, 0.2307, 0.246], ["Te", "8c", 0.0863, 0.5041, 0.8599], ["O", "8c", 0.0261, 0.6047, 0.0291], ["O", "8c", 0.14, 0.1245, 0.2319], ["O", "8c", 0.1623, 0.5055, 0.4179], ["O", "8c", 0.2188, 0.7318, 0.8616], ["O", "8c", 0.2331, 0.709, 0.6402]], "relaxed_in": "r²SCAN", "starting_structure": "a calculated one from the Open Quantum Materials Database"}, "values": {"filled_shells": {"La 5d": {"electrons_per_atom": 1.1, "centre_eV": -2.92, "lower_mark_eV": -5.3, "upper_mark_eV": -0.9}, "La 4f": {"electrons_per_atom": 0.2, "centre_eV": -1.87, "lower_mark_eV": -4.7, "upper_mark_eV": -0.4}, "B 2p": {"electrons_per_atom": 1.0, "centre_eV": -4.02, "lower_mark_eV": -5.5, "upper_mark_eV": -2.5}, "Te 5s": {"electrons_per_atom": 1.4, "centre_eV": -8.08, "lower_mark_eV": -10.3, "upper_mark_eV": -0.8}, "Te 5p": {"electrons_per_atom": 1.9, "centre_eV": -4.04, "lower_mark_eV": -6.4, "upper_mark_eV": -1.0}, "O 2p": {"electrons_per_atom": 4.9, "centre_eV": -2.43, "lower_mark_eV": -5.4, "upper_mark_eV": -0.6}}, "shares_within_0.3_eV_of_the_valence_band_top_percent": {"O 2p": 81, "Te 5s": 7, "Te 5p": 7, "La 5d": 1, "La 4f": 1, "the rest": 3}, "shares_within_0.3_eV_of_the_conduction_band_bottom_percent": {"Te 5p": 52, "O 2p": 18, "La 5d": 7, "La 4f": 6, "B 2p": 1, "Te 5s": 1, "the rest": 15}, "shares_of_the_highest_filled_state_percent": {"O 2p": 88, "Te 5p": 5, "Te 5s": 4, "La 5d": 1, "La 4f": 1, "the rest": 2}, "shares_of_the_lowest_empty_state_percent": {"Te 5p": 54, "O 2p": 16, "La 5d": 8, "La 4f": 4, "B 2p": 2, "Te 5s": 1, "the rest": 15}}, "ground_state": {"method": "r²SCAN", "program": "our DFT code", "energy_above_hull_meV_per_atom": 0, "magnetic_order": "none"}, "run_times": {"this_property": ["Our DFT code, r²SCAN single point with density of states (64 atoms, 36 k-points, 200-point k-mesh for the density of states): 2.6 min on 16 vCPUs (AMD EPYC)."]}}